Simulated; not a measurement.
{"material": "amorphous SiO₂/largely crystalline HfO₂ with an oxide layer of 50% Ca and 50% Pr", "family": "dipole layers between amorphous silica and largely crystalline hafnia", "design": {"dopant": "Pr", "codopant": "Ca", "share": 50}, "added_cations_1e14_per_cm2": {"Ca": 3.63, "Pr": 3.63}, "method": "Learned potentials made this structure. NEP89 quenched the two films, and PET-MAD relaxed them, and then, with every mass set to 25 u, melted the middle of the stack at 5000 K, held it at 3200 K for 4.5 ps, cooled it to 1400 K in 9 ps and then to 100 K, and relaxed it. r²SCAN in our DFT code at 500 eV (PAW, Γ point, dipole correction) then relaxed it for up to 12 steps, towards 0.12 eV/Å. Atoms tagged 0 stayed where the potentials put them, and those tagged 2 moved as one body. The undoped stacks' and crystalline oxides' values were calculated beforehand in our DFT code, with the same PAW files. A threshold shift is the vacuum step of a blank, which is the same stack with a layer of HfO₂, less this stack's. The learned potential is poor for open 4f shells, so it melted La in place of Pr, and only the DFT relaxation tells the two apart. There Pr is trivalent, with its 4f electrons held in the core, so their levels are left out of the gap.", "check_against_measurements": "This method missed its check: for six elements, differences between mean shifts were 0.32 V off, where 0.25 was allowed and predicting no change gives 0.44. That supports a large change's direction, and not its size. The other quantities are unchecked. No measured shift was compared for Ca. No measured shift was compared for Pr.", "limits": "There is no silicon channel, gate metal or fixed charge, and the layer was put at the interface by hand. The potentials have no explicit long-range electrostatics. PET-MAD's energies favour large dipoles more than r²SCAN's do, so it probably exaggerates differences between layers. The slab's free faces can set its gap. The melt's height is fixed by an assumed volume for each oxide, which the added thickness mostly repeats.", "note": "This is one small glass. Its step scatters from glass to glass by 0.6 to 1.2 V, depending on the layer, so only the mean of many is a prediction. A state's shares are as our DFT code divides it among the atoms, and another division would give other shares.", "caution": "Some of these results are doubtful; see the notes after them.", "zero_of_the_shifts": "The blank only adds HfO₂ to HfO₂, which should shift nothing, yet its vacuum step lies 0.26 ± 0.05 V from that of the stack with no layer, for an unknown cause. So the zero of these shifts is unsure by about that much, and those from the blank were mostly more negative than the measured ones.", "threshold_shift_of_all_cells_V": {"mean": -0.807, "standard_error": 0.086, "cells": 125, "mean_from_the_stack_with_no_layer": -0.549}, "r2SCAN": {"vacuum_step_hafnia_less_silica_eV": -0.042, "slab_gap_eV": 4.014, "highest_filled_state_shares": {"Si": 0.02, "O": 0.95, "Hf": 0.01, "Ca": 0.01, "Pr": 0.01}, "lowest_empty_state_shares": {"Si": 0.23, "O": 0.7, "Hf": 0.01, "Ca": 0.04, "Pr": 0.02}, "threshold_shift_V": -1.354, "largest_force_left_eV_per_angstrom": 0.108, "dopants": {"Ca": {"effective_coordination_number": 5.11, "oxygen_bond_angstrom": 2.367, "share_of_its_oxygens_on_Si": 0.43, "share_of_its_oxygens_on_Hf": 0.57}, "Pr": {"effective_coordination_number": 5.87, "oxygen_bond_angstrom": 2.44, "share_of_its_oxygens_on_Si": 0.45, "share_of_its_oxygens_on_Hf": 0.64}}, "Si_O_Si_bridges": 41, "oxygens_on_one_Si": 14, "O_O_bonds": 0}, "structure_from_the_learned_potentials": {"cell_angstrom": [10.5, 10.5, 29.0], "elements": "Si O O Si O O O O O O O O O O Si O O O O Si O Si O Si O O O Si O O Si O Si Si O O O O O Si O O Si Si Si Si Si O O O O O O Si Si O O O Si Si Si Si O O O O O O Si Si O O O O Hf O O Hf Hf O O Hf O O O O O Hf Hf O O Hf Hf O O Hf O O O O O Hf O O O Hf Hf Hf O O Hf O O O Hf O O O O O O O O Hf O Hf Hf Hf Hf O O O O O O O O Hf Hf Hf Hf O O O Ca Pr O O O Ca Ca O O Pr O Ca O O Pr O O Pr", "tags": "100111110011010010000000101011011001100100010100000110010011110011111001221221222221111112221121211121212221121212221122112211212111221212221111111111111111111111", "positions_angstrom": [[5.361, 5.283, 9.93], [6.033, 1.217, 6.344], [3.886, 8.082, 8.66], [3.061, 3.382, 11.131], [0.411, 9.042, 11.84], [0.808, 6.499, 11.887], [10.251, 0.416, 9.969], [6.786, 4.778, 10.558], [4.447, 2.524, 8.071], [1.002, 2.716, 5.307], [3.68, 3.173, 12.584], [7.399, 2.58, 11.676], [8.086, 0.843, 8.03], [1.407, 7.884, 9.73], [3.244, 1.565, 8.6], [6.092, 9.52, 7.876], [1.536, 3.99, 11.439], [9.304, 9.105, 8.079], [6.905, 5.936, 6.073], [1.547, 9.244, 5.911], [5.449, 5.414, 8.323], [9.769, 4.477, 8.54], [0.288, 3.91, 7.44], [2.596, 6.413, 6.034], [5.614, 8.244, 12.7], [10.462, 9.365, 5.632], [8.312, 9.746, 10.471], [6.982, 0.121, 7.046], [6.894, 8.519, 14.953], [4.061, 4.395, 10.312], [2.14, 1.703, 5.922], [9.324, 4.529, 11.677], [3.087, 6.571, 16.129], [4.805, 9.402, 8.847], [7.857, 9.764, 5.978], [8.829, 3.438, 9.397], [0.701, 8.545, 17.994], [8.753, 5.523, 7.85], [1.642, 5.239, 5.436], [4.421, 1.162, 14.902], [5.622, 3.816, 6.171], [9.032, 7.354, 6.015], [8.516, 5.862, 6.286], [6.83, 7.542, 13.619], [4.952, 2.414, 6.52], [9.73, 10.153, 11.394], [9.152, 8.893, 6.444], [4.192, 6.049, 6.014], [2.104, 0.169, 5.37], [2.278, 7.878, 5.329], [9.487, 4.816, 5.425], [2.894, 2.074, 10.111], [8.267, 7.626, 12.912], [5.515, 5.344, 6.687], [2.284, 7.912, 8.411], [5.13, 9.365, 10.462], [2.138, 6.531, 7.589], [2.01, 1.713, 7.558], [8.98, 10.358, 9.052], [1.472, 7.898, 11.317], [0.316, 5.041, 11.206], [8.082, 3.764, 10.837], [3.814, 0.082, 8.438], [1.738, 9.137, 7.514], [0.183, 5.287, 9.614], [9.166, 0.332, 12.709], [5.086, 6.706, 10.665], [3.046, 8.107, 11.741], [4.67, 8.058, 11.412], [0.465, 4.179, 5.85], [3.65, 2.209, 5.572], [4.721, 6.865, 16.41], [7.38, 10.058, 23.626], [2.133, 3.047, 23.644], [7.5, 8.26, 19.555], [2.133, 10.052, 23.632], [4.576, 6.544, 23.693], [2.045, 8.194, 19.529], [6.005, 3.048, 22.152], [9.82, 3.051, 23.69], [7.38, 3.055, 23.62], [0.76, 10.053, 22.16], [9.822, 6.554, 23.684], [1.15, 10.004, 20.133], [8.709, 9.969, 19.628], [0.972, 4.606, 17.978], [8.879, 4.342, 17.638], [5.118, 10.305, 18.218], [7.742, 4.775, 19.474], [2.132, 6.554, 23.642], [4.576, 3.042, 23.688], [0.762, 3.054, 22.169], [2.184, 4.983, 19.508], [1.351, 2.965, 19.892], [10.145, 4.802, 21.874], [6.873, 7.198, 16.407], [2.169, 8.3, 21.68], [9.017, 3.022, 19.733], [3.236, 9.581, 18.582], [8.656, 6.567, 19.572], [7.417, 8.302, 21.675], [9.722, 9.869, 17.782], [10.143, 8.304, 21.868], [0.886, 6.529, 20.008], [2.172, 4.805, 21.687], [8.675, 8.303, 23.257], [3.424, 1.295, 23.265], [7.76, 1.37, 19.524], [10.431, 2.849, 15.936], [7.418, 4.81, 21.671], [2.252, 1.108, 19.54], [4.576, 10.045, 23.69], [2.208, 7.717, 15.342], [9.822, 10.053, 23.683], [8.672, 1.302, 23.254], [7.416, 1.303, 21.668], [4.029, 1.511, 18.781], [3.459, 6.769, 20.066], [10.144, 1.306, 21.87], [4.889, 1.296, 21.869], [9.021, 1.292, 17.772], [6.185, 6.545, 20.079], [4.894, 4.799, 21.877], [3.424, 8.294, 23.266], [8.722, 6.41, 15.909], [4.746, 6.467, 18.576], [8.672, 4.802, 23.257], [10.381, 2.889, 18.116], [6.006, 10.048, 22.158], [6.435, 3.12, 19.878], [6.146, 10.072, 20.009], [2.962, 5.122, 15.511], [2.168, 1.307, 21.68], [4.892, 8.296, 21.875], [7.766, 3.188, 14.816], [7.382, 6.554, 23.636], [6.537, 1.194, 17.914], [0.763, 6.553, 22.165], [6.011, 6.549, 22.163], [3.428, 4.796, 23.27], [9.136, 4.375, 15.563], [1.101, 1.082, 17.909], [4.643, 2.737, 15.365], [3.979, 4.564, 18.732], [9.044, 1.169, 14.99], [5.888, 3.665, 13.532], [5.923, 8.275, 18.102], [2.677, 6.736, 17.766], [8.338, 8.38, 17.574], [2.004, 3.471, 14.56], [6.823, 0.311, 12.09], [6.454, 6.082, 14.248], [2.814, 1.029, 14.623], [5.329, 3.171, 17.555], [6.487, 5.408, 17.811], [10.158, 6.494, 17.942], [10.196, 9.883, 15.786], [5.534, 1.017, 13.726], [10.152, 7.388, 14.227], [4.593, 0.133, 16.21], [0.001, 5.166, 14.339], [2.124, 9.911, 16.195]]}, "structure_after_r2SCAN": {"cell_angstrom": [10.5, 10.5, 29.0], "elements": "Si O O Si O O O O O O O O O O Si O O O O Si O Si O Si O O O Si O O Si O Si Si O O O O O Si O O Si Si Si Si Si O O O O O O Si Si O O O Si Si Si Si O O O O O O Si Si O O O O Hf O O Hf Hf O O Hf O O O O O Hf Hf O O Hf Hf O O Hf O O O O O Hf O O O Hf Hf Hf O O Hf O O O Hf O O O O O O O O Hf O Hf Hf Hf Hf O O O O O O O O Hf Hf Hf Hf O O O Ca Pr O O O Ca Ca O O Pr O Ca O O Pr O O Pr", "tags": "100111110011010010000000101011011001100100010100000110010011110011111001221221222221111112221121211121212221121212221122112211212111221212221111111111111111111111", "positions_angstrom": [[5.345, 5.276, 9.925], [6.033, 1.217, 6.344], [3.886, 8.082, 8.66], [3.05, 3.346, 11.089], [0.455, 9.024, 11.824], [0.848, 6.474, 11.863], [10.269, 0.397, 9.951], [6.776, 4.801, 10.534], [4.447, 2.524, 8.071], [1.002, 2.716, 5.307], [3.688, 3.022, 12.496], [7.338, 2.581, 11.587], [8.086, 0.843, 8.03], [1.419, 7.87, 9.728], [3.244, 1.565, 8.6], [6.092, 9.52, 7.876], [1.54, 3.944, 11.409], [9.304, 9.105, 8.079], [6.905, 5.936, 6.073], [1.547, 9.244, 5.911], [5.449, 5.414, 8.323], [9.769, 4.477, 8.54], [0.288, 3.91, 7.44], [2.596, 6.413, 6.034], [5.719, 8.2, 12.623], [10.462, 9.365, 5.632], [8.34, 9.693, 10.421], [6.982, 0.121, 7.046], [7.222, 8.312, 14.744], [4.052, 4.374, 10.292], [2.14, 1.703, 5.922], [9.298, 4.494, 11.645], [3.294, 6.241, 15.665], [4.805, 9.402, 8.847], [7.857, 9.764, 5.978], [8.804, 3.43, 9.355], [0.925, 8.046, 17.57], [8.753, 5.523, 7.85], [1.642, 5.239, 5.436], [4.425, 0.87, 14.611], [5.622, 3.816, 6.171], [9.032, 7.354, 6.015], [8.516, 5.862, 6.286], [7.02, 7.44, 13.354], [4.952, 2.414, 6.52], [9.754, 10.091, 11.359], [9.152, 8.893, 6.444], [4.192, 6.049, 6.014], [2.104, 0.169, 5.37], [2.278, 7.878, 5.329], [9.487, 4.816, 5.425], [2.862, 2.046, 10.086], [8.42, 7.497, 12.591], [5.515, 5.344, 6.687], [2.284, 7.912, 8.411], [5.147, 9.367, 10.447], [2.138, 6.531, 7.589], [2.01, 1.713, 7.558], [8.995, 10.359, 9.04], [1.513, 7.878, 11.313], [0.313, 4.999, 11.238], [8.056, 3.768, 10.794], [3.814, 0.082, 8.438], [1.738, 9.137, 7.514], [0.178, 5.257, 9.633], [9.153, 0.293, 12.636], [5.049, 6.7, 10.625], [3.08, 8.114, 11.737], [4.698, 8.053, 11.395], [0.465, 4.179, 5.85], [3.65, 2.209, 5.572], [4.9, 6.609, 16.002], [7.592, 9.577, 23.208], [2.344, 2.566, 23.225], [7.69, 7.803, 19.167], [2.344, 9.57, 23.213], [4.787, 6.063, 23.274], [2.254, 7.72, 19.106], [6.216, 2.566, 21.734], [10.031, 2.57, 23.271], [7.591, 2.573, 23.201], [0.971, 9.571, 21.741], [10.033, 6.073, 23.265], [1.313, 9.53, 19.689], [8.907, 9.518, 19.281], [1.231, 4.113, 17.524], [9.107, 3.946, 17.299], [5.311, 9.854, 17.812], [7.938, 4.351, 19.079], [2.344, 6.073, 23.224], [4.787, 2.561, 23.269], [0.973, 2.572, 21.75], [2.4, 4.494, 19.097], [1.551, 2.489, 19.476], [10.356, 4.321, 21.456], [7.044, 6.818, 16.037], [2.38, 7.818, 21.262], [9.225, 2.555, 19.342], [3.412, 9.148, 18.166], [8.864, 6.11, 19.201], [7.628, 7.82, 21.256], [9.962, 9.393, 17.492], [10.355, 7.822, 21.45], [1.104, 6.043, 19.575], [2.383, 4.323, 21.268], [8.886, 7.821, 22.838], [3.636, 0.813, 22.847], [7.969, 0.91, 19.134], [10.514, 2.433, 15.57], [7.63, 4.328, 21.252], [2.469, 0.629, 19.133], [4.787, 9.563, 23.272], [2.341, 7.369, 14.941], [10.033, 9.571, 23.264], [8.883, 0.821, 22.836], [7.627, 0.822, 21.25], [4.266, 1.052, 18.431], [3.665, 6.3, 19.627], [10.355, 0.824, 21.452], [5.1, 0.814, 21.45], [9.244, 0.819, 17.391], [6.386, 6.054, 19.647], [5.105, 4.317, 21.459], [3.636, 7.813, 22.847], [8.883, 6.012, 15.595], [4.93, 6.006, 18.13], [8.883, 4.321, 22.839], [10.582, 2.442, 17.733], [6.218, 9.567, 21.739], [6.652, 2.643, 19.466], [6.337, 9.61, 19.6], [3.336, 4.854, 14.897], [2.38, 0.826, 21.262], [5.104, 7.815, 21.456], [7.721, 2.918, 14.687], [7.593, 6.072, 23.218], [6.772, 0.69, 17.485], [0.974, 6.072, 21.747], [6.222, 6.067, 21.744], [3.639, 4.314, 22.852], [9.28, 4.003, 15.215], [1.324, 0.643, 17.492], [4.564, 2.409, 15.195], [4.177, 4.105, 18.304], [9.001, 0.759, 14.932], [5.798, 3.557, 13.488], [6.123, 7.835, 17.733], [2.875, 6.276, 17.309], [8.565, 7.939, 17.251], [2.061, 3.183, 14.337], [6.877, 0.336, 11.896], [6.612, 5.959, 13.948], [2.849, 0.668, 14.277], [5.593, 2.695, 17.238], [6.663, 4.958, 17.357], [10.375, 6.008, 17.575], [10.338, 9.399, 15.448], [5.553, 0.879, 13.462], [10.229, 7.187, 14.083], [4.684, -0.234, 15.839], [0.176, 4.825, 14.046], [2.283, 9.523, 15.841]]}, "notes_on_the_results": {"known_limit": "Where our DFT code holds a lanthanide's 4f shell in the core, it uses pslibrary's PAW files with an added f projector. That projector was set by agreement with VASP, so a repeat in VASP isn't wholly independent. "}, "run_times": ["melt and quench of 2 cells with the learned potential PET-MAD, 64 runs (162 atoms): 2,072 to 5,404 s each on 4 vCPUs (AMD EPYC, Intel Xeon).", "r²SCAN relaxation in our DFT code, 126 runs (162 atoms): 146 to 1,388 s each on 16 vCPUs (AMD EPYC, Intel Xeon).", "HSE06 single point in our DFT code, 4 runs (162 atoms): 453 to 1,267 s each on 16 vCPUs (AMD EPYC, Intel Xeon)."]}